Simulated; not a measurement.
{"formula": "MgMnV4O12", "space_group": "C2", "property": "orbital make-up of the electronic states", "method": {"name": "r²SCAN+U (U = 1.7 eV on Mn and 1 eV on V), with Löwdin's projections of the states", "program": "our DFT code", "known_error": "In our tests on eleven compounds of Cr to Ni, VASP's U, which acts on other orbitals than our DFT code's, gave the d states 1 to 9 points more of the valence edge, in one made the lowest empty state another band's, and moved the d states' centre up by up to 0.4 eV and the anion's p down by up to 0.6 in the five where those were compared, while another choice of orbitals often changes a share by 10 to 60% of itself."}, "notes": ["Our DFT code projects the states on free atoms' orbitals, made orthogonal by Löwdin's method, and our own script averages over energy, so counts and shares are approximate.", "A shell's centre is the mean energy of the middle 80% of its filled states, over all its element's atoms, and its marks are the means around their 10% and 90% points. Its count includes its share of the bonds, so a formally empty shell has one too.", "What a shell has below the lowest energy that is counted, as in the 2s bands of N, O and F, is left out, so its count can be short.", "Energies are from the valence-band top, and states are counted down to −12 eV. A shell may have gaps between its marks, so its centre is a mean and needn't be a level. Weight in a distant band can pull a mark far out, and the centre too.", "The U lowers the filled states of the shell that it acts on and raises the empty ones, so these figures depend on its size.", "The shares of the highest filled and the lowest empty state are means over any states that are degenerate with them. Those within 0.3 eV can differ, since a flatter band nearby can outweigh that state.", "The rest of the states lies in shells that aren't named, such as most elements' outer s, or in no orbital, as between the atoms. Most metals' empty p shells aren't projected on, so their neighbours' counts and shares take in part of that weight.", "The remaining notes are on the crystal's structure and ground state.", "In our tests on oxides of divalent Mn or Ni, the gap in r²SCAN with a U was mostly too narrow, by up to 1.8 eV.", "r²SCAN+U can choose the wrong magnetic order, or give one to a crystal that really has none."], "caution": "The crystal's structure or ground state is in some doubt; see the notes after the results.", "values": {"filled_shells": {"Mn 3d": {"electrons_per_atom": 5.1, "centre_eV": -2.25, "lower_mark_eV": -4.8, "upper_mark_eV": -0.1}, "V 3d": {"electrons_per_atom": 2.9, "centre_eV": -4.43, "lower_mark_eV": -5.5, "upper_mark_eV": -2.7}, "O 2p": {"electrons_per_atom": 4.8, "centre_eV": -3.46, "lower_mark_eV": -5.3, "upper_mark_eV": -1.7}}, "shares_within_0.3_eV_of_the_valence_band_top_percent": {"Mn 3d": 51, "O 2p": 31, "V 3d": 13, "the rest": 5}, "shares_within_0.3_eV_of_the_conduction_band_bottom_percent": {"V 3d": 74, "O 2p": 21, "Mn 3d": 1, "the rest": 4}, "shares_of_the_highest_filled_state_percent": {"Mn 3d": 51, "O 2p": 33, "V 3d": 11, "the rest": 5}, "shares_of_the_lowest_empty_state_percent": {"V 3d": 76, "O 2p": 21, "the rest": 3}, "other_spins_edge_below_the_valence_band_top_eV": 1.39, "other_spins_edge_above_the_conduction_band_bottom_eV": 0.04, "top_and_bottom_have_opposite_spins": false}, "structure": {"cell": {"a": 10.07, "b": 9.054, "c": 5.814, "beta": 110.85}, "sites": [["Mg", "2a", 0, 0, 0], ["Mn", "2b", 0, 0.8253, 0.5], ["V", "4c", 0.2017, 0.3229, 0.9932], ["V", "4c", 0.2032, 0.5014, 0.4971], ["O", "4c", 0.1182, 0.9897, 0.383], ["O", "4c", 0.1196, 0.835, 0.8957], ["O", "4c", 0.1366, 0.407, 0.6996], ["O", "4c", 0.1413, 0.4191, 0.202], ["O", "4c", 0.1466, 0.1511, 0.9734], ["O", "4c", 0.1503, 0.6743, 0.4736]], "relaxed_in": "r²SCAN+U (U = 1.7 eV on Mn and 1 eV on V)", "starting_structure": "a calculated one from the Materials Project"}, "ground_state": {"method": "r²SCAN+U", "program": "our DFT code", "energy_above_hull_meV_per_atom": 0, "magnetic_order": "ferromagnetic", "kind_of_order_is_decided_in_this_method": false}, "notes_on_the_results": {"notes": ["The remaining notes are on the crystal's structure and ground state.", "The crystal's relaxation began in space group P1 with 18 atoms in the primitive cell, and ended within 0.03 Å of the higher symmetry of space group C2.", "The magnetic order is undecided, since the lowest states are too close to rank with confidence.", "The gap depends on the order: in r²SCAN+U and on the same k-points, another state, with opposed spins and no net moment, has a gap that is 0.06 eV wider."]}, "run_times": {"this_property": ["Our DFT code, r²SCAN+U single point with density of states (18 atoms, 80 k-points, 810-point k-mesh for the density of states, spin-polarised): 2.9 min on 16 vCPUs (AMD EPYC)."]}}